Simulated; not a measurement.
{"molecule": "B(SiH3)Cl2", "what": "The cross section and rate for the ionisation of dichloro(silyl)borane by electrons, with its polarisability, in the gas", "formula": "H3BCl2Si", "ligands": {"SiH3": "silyl"}, "about": "Each species is calculated as one molecule in vacuum, in its lowest form found. Molecules are chosen to fill series, and some have never been made.", "series": ["The ions of M(SiH3)Cl2, in the gas", "The ions of BCl2X, in the gas", "The ions of B(SiH3)₃₋ₙClₙ, in the gas"], "method": {"structure": "The lowest form found of the neutral, a singlet, from starts that the learned potential OrbMol-v2 proposed. It was relaxed in ωB97X-D3(BJ), in PySCF.", "cross_section": "The binary-encounter-Bethe (BEB) model of Kim and Rudd (Phys. Rev. A 50, 3954), a formula with no fitted constant, on the binding and kinetic energies of Hartree–Fock orbitals from PySCF 2.15.1. Those are in def2-TZVP. The level with the largest share (96%) of the orbital that ωB97X-D3(BJ)'s ion lacks is moved to ωB97M-V's vertical ionisation energy, as is any that lies above that, and the others keep Hartree–Fock's energies, which are often too deep. The rates depend strongly on those levels, so they're rougher than the peak. It's the total over all the ions that a collision gives, but leaves out excitation followed by autoionisation. Orbitals of like energies are listed together. Atoms beyond Ne have that basis uncontracted, and SBKJC core potentials, after Huo and Kim (Chem. Phys. Lett. 319, 576). Ionisation from those cores is left out.", "on_G₀W₀'s_levels": "The same sum, on ωB97X-D3(BJ)'s orbitals in that basis, with their binding energies from PySCF's G₀W₀ (density-fitted, by analytic continuation), and with no level moved. Each estimates a band of the photoelectron spectrum, without spin–orbit coupling, though beyond about 20 eV a real band often breaks up into satellites. Levels that DFT puts deeper than 40 eV only keep DFT's energies, and are marked so. A level's make-up is Löwdin's, in the free atoms' orbitals.", "dipole_and_polarisability": "ωB97M-V without its VV10 term, in PySCF, with all electrons in x2c-TZVPPall and diffuse functions. The polarisability is the electronic part alone, from the dipole in small static fields."}, "checks_against_measurements": ["On 13 measured peak cross sections of main-group molecules (etchants, CO2 and halides of Si, Ga, Ge and Sn), BEB on Hartree–Fock's levels is off by a mean of 1.54 Å² (20.6%), and it misses the limits that were set beforehand (20% in values, 50% in their differences, and 85% of those with the right sign). Its mean signed error is -9.8%, and its largest is 3.71 Å². Its differences between related molecules are 38% off, and 10 of the 11 that are clearly not zero have the right sign. On those 13, BEB on G₀W₀'s levels is off by 22.7%, and misses the limits too. On 7 more (alcohols, oxides of nitrogen and C2H2), which are too few to judge, the two are off by 12.5% and 20.6%, or 16.1% and 19.5% with a rough value for SiMe4.", "The rates, and the cross sections away from the peak, aren't checked.", "On 240 measured photoelectron bands up to 20 eV, of 50 small closed-shell molecules with no metal (matched in order), G₀W₀ is off by a mean of 0.24 eV (1.6%) and at most 1.0 eV, which passes the limit of 3% that was set beforehand. On 58 measured first bands of closed shells, many with heavy atoms, G₀W₀ is off by a mean of 0.15 eV (1.3%) and at most 0.5 eV, which passes the limit of 3% that was set beforehand. Radicals' aren't checked.", "On 16 measured polarisabilities (of hydrides, halides, three metallocenes and OsO4), ωB97M-V is off by a mean of 0.31 Å³ (3.6%), which passes the limit of 6% that was set beforehand, as do its trends. It had no case like this one, so this counts as unchecked."], "vertical_ionisation_energy_eV": {"ωB97M-V": 10.58, "PBE0-D3(BJ)": 10.37, "r²SCAN-D4": 10.21, "B2GP-PLYP-D3(BJ)": 10.53, "CCSD(T)": 10.68}, "Hartree–Fock_orbitals_[binding_eV,kinetic_eV,electrons]": [[11.4, 23.5, 2, "moved to the ionisation energy"], [12.5, 24.7, 2], [12.9, 23.6, 2], [13.4, 15.8, 4], [14.4, 19.6, 2], [14.9, 20.0, 2], [15.8, 24.5, 2], [18.2, 23.2, 2], [20.6, 12.8, 2], [30.1, 15.6, 2], [31.3, 15.6, 2], [209.9, 296.9, 2]], "BEB_cross_section_Å²": {"12 eV": 0.197, "15 eV": 1.33, "20 eV": 4.32, "30 eV": 8.43, "50 eV": 11.5, "70 eV": 11.9, "100 eV": 11.3, "200 eV": 8.65, "500 eV": 4.91, "1000 eV": 2.93}, "its_peak": {"eV": 68, "Å²": 11.9}, "BEB_rate_coefficient_for_Maxwellian_electrons_m³_per_s": {"kT = 2 eV": {"value": 1.9e-16, "with_the_methods'_highest_and_lowest_ionisation_energies": [1.9e-16, 2.2e-16]}, "kT = 3 eV": {"value": 1.9e-15, "with_the_methods'_highest_and_lowest_ionisation_energies": [1.9e-15, 2.1e-15]}, "kT = 5 eV": {"value": 1.5e-14, "with_the_methods'_highest_and_lowest_ionisation_energies": [1.4e-14, 1.5e-14]}, "kT = 10 eV": {"value": 8.2e-14, "with_the_methods'_highest_and_lowest_ionisation_energies": [8.2e-14, 8.4e-14]}}, "on_G₀W₀'s_levels": {"G₀W₀_levels_[binding_eV,kinetic_eV,electrons,make-up]": [[10.8, 23.6, 2, "49% Cl 3p, 23% Si 3p"], [11.9, 24.9, 2, "91% Cl 3p"], [12.3, 24.0, 2, "99% Cl 3p"], [12.8, 15.9, 4, "51% H 1s, 34% Si 3p"], [13.9, 19.9, 4, "62% Cl 3p"], [15.0, 24.6, 2, "76% Cl 3p"], [17.0, 23.9, 2, "53% Cl 3p"], [18.8, 12.5, 2, "39% Si 3s, 25% H 1s"], [25.6, 15.8, 2, "79% Cl 3s, 20% B 2p"], [26.5, 15.9, 2, "73% Cl 3s"], [189.3, 296.4, 2, "100% B 1s", "DFT's"]], "BEB_cross_section_Å²": {"12 eV": 0.158, "15 eV": 1.69, "20 eV": 5.04, "30 eV": 9.5, "50 eV": 12.7, "70 eV": 13.0, "100 eV": 12.3, "200 eV": 9.3, "500 eV": 5.25, "1000 eV": 3.13}, "its_peak": {"eV": 66, "Å²": 13.0}, "BEB_rate_coefficient_for_Maxwellian_electrons_m³_per_s": {"kT = 2 eV": 2.3e-16, "kT = 3 eV": 2.3e-15, "kT = 5 eV": 1.7e-14, "kT = 10 eV": 9.3e-14}, "agreement": "Its first level, at 10.85 eV, is 3% above ωB97M-V's vertical ionisation energy. Its peak is 9% above that on Hartree–Fock's levels, and its rate at kT = 3 eV is 18% above theirs."}, "in_ωB97M-V": {"dipole_moment_D": 0.47, "mean_polarisability_Å³": 10.7}, "atoms_in_ωB97X-D3(BJ)_Å": "B 0.000 0.000 0.000; Si 0.783 -0.735 -1.707; H -0.291 -1.283 -2.571; H 1.445 0.389 -2.420; H 1.788 -1.787 -1.422; Cl -1.539 0.824 -0.020; Cl 0.851 -0.128 1.518", "run_times": ["ωB97X-D3(BJ) relaxations of a neutral species, with its vibrations, and its single points in four functionals and with spin–orbit coupling, and its ions at that structure, its Hartree–Fock orbitals and its dipole in small fields, in PySCF (7 atoms): 354 s on 4 vCPUs (AMD EPYC).", "ωB97X-D3(BJ) single points of a neutral and its cation, with the neutral's Hartree–Fock orbitals and G0W0 levels, in PySCF (7 atoms): 40 s on 4 vCPUs (AMD EPYC)."]}